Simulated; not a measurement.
{"formula": "Zr4Co7Ge6", "space_group": "Im-3m", "property": "phonon-limited electrical resistivity", "method": {"name": "An attempt at harmonic phonons and their coupling to each spin's electrons by linear response in PBEsol, without spin–orbit coupling", "program": "dft", "known_error": "It leaves out magnons and disorder of the spins, and in our tests it gave 0.24 to 0.79 times the measured resistivities of seven magnets that are ordered at 300 K, and Fe's current a polarisation of 21%, against 77% measured in a film (arXiv:2412.20531)."}, "notes": ["It's in PBEsol since the DFT code's linear response in r²SCAN doesn't take magnets.", "The remaining notes are on the crystal's structure and ground state.", "r²SCAN can give a metal moments that are too large, or that the real one lacks, and can choose the wrong order."], "caution": "The crystal's structure or ground state is in some doubt; see the notes after the results.", "structure": {"cell": {"a": 7.852}, "sites": [["Zr", "8c", 0.25, 0.25, 0.25], ["Co", "2a", 0, 0, 0], ["Co", "12d", 0.25, 0, 0.5], ["Ge", "12e", 0.3171, 0, 0]], "relaxed_in": "r²SCAN", "starting_structure": "a calculated one from the Materials Project"}, "values": {"resistivity_300K_microohm_cm": null}, "ground_state": {"method": "r²SCAN", "program": "dft", "energy_above_hull_meV_per_atom": 0, "magnetic_order": "ferrimagnetic"}, "notes_on_the_results": {"notes": ["No value is given. PBEsol loses its moments, so the response would be of another state than the ground state's. Either state may be the real one.", "The remaining notes are on the crystal's structure and ground state.", "A non-collinear magnetic order, of which none was calculated, is likely to be lower.", "In its magnetic order, a distortion strains the crystal by up to 0.4% and shifts atoms by up to 0.02 Å, which is averaged out in the structure that is given."]}, "run_times": {"this_property": ["PBEsol single point (17 atoms, 32 k-points, spin-polarised): 17 s on 4 vCPUs (AMD EPYC).", "PBEsol single point (17 atoms, 8×8×8 k-mesh, spin-polarised): 23 s on 16 vCPUs (AMD EPYC).", "PBEsol relaxation, 2 runs (17 atoms): 17 s (192 k-points, 6 steps) and 18 s (8×8×8 k-mesh, 2 steps) on 16 vCPUs (AMD EPYC).", "Together these used 17 vCPU-minutes."]}}